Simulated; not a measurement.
{"formula": "In3GaAs4", "space_group": "P-43m", "property": "orbital make-up of the electronic states", "method": {"name": "r²SCAN+rVV10, with Löwdin's projections of the states", "program": "our DFT code", "known_error": "In our tests on 61 crystals, our DFT code and VASP agreed within 0.05 eV on a centre and 1 point on a share nine times in ten, but another choice of orbitals often changes a share by 10 to 60% of itself, and typically moves a centre by 0.1 eV, or by 0.3 for an early metal's d and 0.7 for a metal's p."}, "notes": ["Our DFT code projects the states on free atoms' orbitals, made orthogonal by Löwdin's method, and our own script averages over energy, so counts and shares are approximate.", "A shell's centre is the mean energy of the middle 80% of its filled states, over all its element's atoms, and its marks are the means around their 10% and 90% points. Its count includes its share of the bonds, so a formally empty shell has one too.", "Energies are from the valence-band top, and states are counted down to −17 eV. A shell may have gaps between its marks, so its centre is a mean and needn't be a level. Weight in a distant band can pull a mark far out, and the centre too.", "The shares of the highest filled and the lowest empty state are means over any states that are degenerate with them. Those within 0.3 eV can differ, since a flatter band nearby can outweigh that state.", "The rest of the states lies in shells that aren't named, such as most elements' outer s, or in no orbital, as between the atoms.", "These states are calculated without spin–orbit coupling, which would split In 5p."], "caution": "Some of these results are doubtful; see the notes after them.", "structure": {"cell": {"a": 5.973}, "sites": [["In", "3c", 0, 0.5, 0.5], ["Ga", "1a", 0, 0, 0], ["As", "4e", 0.2395, 0.2395, 0.2395]], "relaxed_in": "r²SCAN+rVV10", "starting_structure": "an ordered model of a disordered alloy, made by putting other elements into a structure from the Materials Project or the Crystallography Open Database and relaxing it with the learned potential PET-OMat"}, "values": {"filled_shells": {"In 5s": {"electrons_per_atom": 1.0, "centre_eV": -5.88, "lower_mark_eV": -11.1, "upper_mark_eV": -3.1}, "In 5p": {"electrons_per_atom": 1.7, "centre_eV": null, "lower_mark_eV": null, "upper_mark_eV": -1.1}, "Ga 4s": {"electrons_per_atom": 1.1, "centre_eV": -6.95, "lower_mark_eV": -11.6, "upper_mark_eV": -3.9}, "Ga 4p": {"electrons_per_atom": 1.8, "centre_eV": null, "lower_mark_eV": null, "upper_mark_eV": -1.6}, "As 4s": {"electrons_per_atom": 1.5, "centre_eV": -10.71, "lower_mark_eV": -12.5, "upper_mark_eV": -7.0}, "As 4p": {"electrons_per_atom": 3.7, "centre_eV": -2.67, "lower_mark_eV": -5.8, "upper_mark_eV": -0.9}}, "shares_within_0.3_eV_of_the_valence_band_top_percent": {"As 4p": 85, "In 5p": 11, "Ga 4p": 1, "the rest": 2}, "shares_within_0.3_eV_of_the_conduction_band_bottom_percent": {"In 5s": 38, "As 4s": 32, "Ga 4s": 16, "As 4p": 10, "In 5p": 2, "the rest": 2}, "shares_of_the_highest_filled_state_percent": {"As 4p": 88, "In 5p": 9, "As 4s": 1, "the rest": 2}, "shares_of_the_lowest_empty_state_percent": {"In 5s": 43, "As 4s": 37, "Ga 4s": 18, "the rest": 2}}, "ground_state": {"method": "r²SCAN+rVV10", "program": "our DFT code", "energy_above_hull_meV_per_atom": 15, "magnetic_order": "none"}, "notes_on_the_results": {"notes": ["Part of In 5p lies far down, among the s bands, which pull its lower mark down to −11.0 eV, and can pull its centre too, which comes out at −4.12 eV, so neither is given as a value.", "Part of Ga 4p lies far down, among the s bands, which pull its lower mark down to −10.9 eV, and can pull its centre too, which comes out at −4.50 eV, so neither is given as a value.", "At the conduction-band bottom the band is so light that few k-points lie near it, so the shares within 0.3 eV of it may be off by 10 points.", "The remaining notes are on the crystal's structure and ground state.", "In r²SCAN+rVV10, a gap as narrow as this crystal's is often half the real one, or less."]}, "run_times": {"this_property": ["Our DFT code, r²SCAN+rVV10 single point with density of states (8 atoms, 5×5×5 k-mesh, 10×10×10 k-mesh for the density of states): 15 s on 16 vCPUs (AMD EPYC)."]}}